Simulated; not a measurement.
{"formula": "SrGa2As2", "space_group": "P2/m", "property": "point defect", "of": {"defect": "interstitial H"}, "method": {"name": "HSE06 supercell at one k-point, with the atoms held where r²SCAN left them after a search in PBEsol, and corrected for its size", "program": "VASP 6.6.1, with our DFT code for the band gap and the permittivities, our DFT code for the step to the valence-band top, and pydefect 0.10.1 for the correction", "known_error": "Hydrogen's levels were 0.09 eV from measured ones on average in eight semiconductors. Any check of this hybrid's levels against measurement, here or in the notes, used r²SCAN's step from the supercell's highest filled level to the valence-band top. None was repeated with the hybrid's own step, which is used here. That step is calculated in our DFT code, and is taken to be the same in VASP."}, "notes": ["Charges from +1 to −1 were calculated, in a supercell of 60 atoms whose images lie 9.6 Å apart. There, at one mean-value k-point, away from Γ, VASP relaxed 13 defect structures with PBEsol, and then, with r²SCAN, the best at each charge that the defect held. A relaxation stops, often at its first step in the second functional, once it is predicted to gain under 4 meV more in the first or 8 meV in the second, and that gain is counted. One that runs out of steps may have up to 50 meV left. The size correction (after Kumagai and Oba) uses a static permittivity of 16.7 to 18.6 by axis.", "Only its likeliest places were calculated, so a lower one may have been missed. Only the nearest neighbours are listed, so longer bonds may be left out."], "values": {"host_band_gap_eV": 0.83, "stable_charges": [1, -1], "transition_levels": [{"charges": "+1/-1", "above_valence_band_eV": 0.25, "below_conduction_band_eV": 0.58}]}, "structure": {"cell": {"a": 9.621, "b": 4.056, "c": 12.559, "beta": 95.84}, "sites": [["Sr", "1a", 0, 0, 0], ["Sr", "1g", 0.5, 0, 0.5], ["Sr", "2n", 0.2011, 0.5, 0.2758], ["Ga", "2m", 0.1077, 0, 0.5633], ["Ga", "2m", 0.4, 0, 0.0533], ["Ga", "2n", 0.196, 0.5, 0.8238], ["Ga", "2n", 0.3932, 0.5, 0.7198], ["As", "2m", 0.0522, 0, 0.7576], ["As", "2m", 0.4504, 0, 0.2536], ["As", "2n", 0.244, 0.5, 0.0236], ["As", "2n", 0.2594, 0.5, 0.5343]], "relaxed_in": "r²SCAN", "starting_structure": "a calculated one from the Materials Project"}, "ground_state": {"method": "r²SCAN", "program": "our DFT code", "energy_above_hull_meV_per_atom": 0, "magnetic_order": "none"}, "notes_on_the_results": {"notes": ["VASP then ran HSE06 on three of the defect's structures and on the perfect cell, with the atoms held. Those are the states that were stable in r²SCAN or might become so, and the hybrid hasn't tested any other charge. The valence-band top is the perfect cell's highest level, moved by HSE06's own step from its k-point to the true top, and the gap of 0.8 eV is HSE06's by our DFT code. The step from the perfect cell's highest filled level to the valence-band top is 0.58 eV, by two HSE06 runs in our DFT code on r²SCAN's structures: the perfect supercell at its one k-point, and the crystal's own cell on a k-mesh. Having only one k-point shifts that level, usually downwards through the exact exchange, and counting the step from it cancels that error.", "As the Fermi level rises through the gap, the defect's charge goes from +1 to −1. (+1/−1) lies 0.25 eV above the valence-band top and 0.58 eV below the conduction-band bottom. It takes more than one electron at once (negative U), and there the charge 0 lies 0.23 eV higher by a hydrogen-like estimate.", "Counting from the valence-band top, the study from r²SCAN's energies, in the same gap, has (+1/−1) at 0.20 eV.", "At a charge of +1, it has 2 Ga at 1.62 Å. At a charge of −1, it has 1 Ga at 1.93 Å.", "The remaining notes are on the crystal's structure and ground state.", "At its size, the gap in r²SCAN is typically 20 to 40% too narrow, by our tests, and can be under half the real one."]}, "run_times": {"this_property": ["Our DFT code, r²SCAN single point (20 atoms, 24 k-points): 19 s on 4 vCPUs (Intel Xeon 6975P-C).", "Our DFT code, HSE06 single point with band energies (20 atoms, 36 k-points, bands at 2 k-points): 31 min on 32 vCPUs (AMD EPYC).", "Our DFT code, r²SCAN single point with band energies (20 atoms, 48 k-points, bands at 4 k-points): 12 s on 16 vCPUs (AMD EPYC).", "Our DFT code, r²SCAN DFPT Γ-point phonons, permittivity and Born charges with their ground state (20 atoms, 84 k-points, further k-points of its own for the field's response): 9.8 min on 16 vCPUs (AMD EPYC).", "pydefect, finite-size charge corrections, 15 runs: 2 to 3 s each on 4 vCPUs, summing to 36 s.", "Our DFT code, HSE06 single point of the perfect supercell for the step to the valence-band top (60 atoms, 1 k-point): 16 s on 16 vCPUs (Intel Xeon).", "Our DFT code, HSE06 single point with band edges for the step to the valence-band top (20 atoms, 36 k-points): 22 s on 16 vCPUs (Intel Xeon).", "Its runs, timed or not, include those on the perfect crystal, and the semilocal search for the defect's structures."]}}